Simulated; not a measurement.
{"formula": "TiTaB2", "space_group": "Amm2", "property": "electron–phonon coupling and superconductivity", "method": {"name": "Harmonic phonons and their coupling to the electrons by linear response in r²SCAN, without spin–orbit coupling, and then the isotropic Eliashberg equations, with an assumed μ* of 0.13, the conventional value (arXiv:cond-mat/9604124), which we take at the phonons' root mean square energy", "program": "dft", "known_error": "In our tests on 39 superconductors it gave 0.3 to 5.5 times the measured transition temperature, and typically 1.3 times, on 20 its λ was typically 1.5 times the value inferred from experiment, and a few metals that hardly superconduct, or don't, got transitions of up to 12 K."}, "notes": ["The mesh of phonons stands for a supercell 13 Å wide. The electrons' smearing of 0.4 eV, with which the phonons were calculated, can hide a weak charge-density wave. For the sums over the Fermi surface, the phonons and their coupling were interpolated onto a much denser mesh.", "With an eighth of the points on the mesh for the Fermi surface, λ comes out within 1%. The full mesh's density of states is within 3% of the converged one. The phonons' own mesh wasn't refined. At q = (0, 0.5, 0.5), q = (0.5, 0, 0) and q = (0.5, 0, 1) in the reciprocal axes of the cell that is given, where a distortion would double the primitive cell, the phonons are merely interpolated, so an instability there could be missed.", "Spin–orbit coupling is left out, which may matter with Ta.", "A transition temperature of zero means that none was found down to 0.1 K."], "values": {"electron_phonon_coupling_lambda": 0.3, "lambda_by_the_element_that_moves": {"Ti": 0.1, "Ta": 0.09, "B": 0.11}, "three_lowest_branches_share_of_lambda_percent": 30, "most_strongly_coupled_share_of_the_zone_that_gives_half_of_lambda_percent": 33, "superconducting_temperature_K": 0.0, "superconducting_temperature_at_other_mu_star_K": {"0.10": 0.19, "0.16": 0}, "superconducting_temperature_anisotropic_K": 0.0, "sommerfeld_coefficient_with_phonon_enhancement_mJ_per_K2_per_mol_of_formula_units": 4.5, "states_of_both_spins_at_fermi_level_per_eV_per_atom": 0.37, "plasma_energy_eV": 5.0, "root_mean_square_fermi_speed_1e6_m_per_s": 0.53, "coupling_weighted_logarithmic_mean_phonon_energy_meV": 37, "coupling_weighted_root_mean_square_phonon_energy_meV": 50, "lambda_times_mean_square_phonon_energy_meV2": 740, "phonon_energy_below_which_half_of_lambda_lies_meV": 36, "highest_phonon_energy_meV": 90}, "structure": {"cell": {"a": 3.085, "b": 3.274, "c": 8.609}, "sites": [["Ti", "2a", 0, 0, 0], ["Ta", "2b", 0.5, 0, 0.2909], ["B", "2a", 0, 0, 0.7023], ["B", "2b", 0.5, 0, 0.5853]], "relaxed_in": "r²SCAN", "starting_structure": "a calculated one from the Open Quantum Materials Database"}, "ground_state": {"method": "r²SCAN", "program": "dft", "energy_above_hull_meV_per_atom": 0, "magnetic_order": "none"}, "run_times": {"this_property": ["r²SCAN single point (4 atoms, 200 k-points): 6 s on 4 vCPUs (Intel Xeon).", "r²SCAN relaxation (4 atoms, 864 k-points, 4 steps): 19 s on 4 vCPUs (Intel Xeon).", "r²SCAN relaxation (4 atoms, 4,800 k-points, 4 steps): 14 s on 16 vCPUs (Intel Xeon).", "r²SCAN DFPT electron–phonon coupling with its ground state, Boltzmann resistivity and Eliashberg equations (4 atoms, 972 k-points, 36-point q-mesh, 18,432-point fine k- and q-mesh): 16 min on 60 vCPUs (Intel Xeon).", "Together these used 16 vCPU-hours."]}}